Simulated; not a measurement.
{"material": "amorphous SiO₂/largely crystalline HfO₂ with an oxide layer of 75% Li and 25% Ca", "family": "dipole layers between amorphous silica and largely crystalline hafnia", "design": {"dopant": "Li", "codopant": "Ca", "share": 25}, "added_cations_1e14_per_cm2": {"Ca": 1.81, "Li": 5.44}, "method": "Learned potentials made this structure. NEP89 quenched the two films, and PET-MAD relaxed them, and then, with every mass set to 25 u, melted the middle of the stack at 5000 K, held it at 3200 K for 4.5 ps, cooled it to 1400 K in 9 ps and then to 100 K, and relaxed it. r²SCAN at 500 eV (PAW, Γ point, dipole correction) then relaxed it for up to 12 steps, towards 0.12 eV/Å. Atoms tagged 0 stayed where the potentials put them, and those tagged 2 moved as one body. The undoped stacks' and crystalline oxides' values were calculated beforehand in the DFT code, with the same PAW files. A threshold shift is the vacuum step of a blank, which is the same stack with a layer of HfO₂, less this stack's.", "check_against_measurements": "This method missed its check: for six elements, differences between mean shifts were 0.32 V off, where 0.25 was allowed and predicting no change gives 0.44. That supports a large change's direction, and not its size. The other quantities are unchecked. No measured shift was compared for Ca. No measured shift was compared for Li.", "limits": "There is no silicon channel, gate metal or fixed charge, and the layer was put at the interface by hand. The potentials have no explicit long-range electrostatics. PET-MAD's energies favour large dipoles more than r²SCAN's do, so it probably exaggerates differences between layers. The slab's free faces can set its gap. The melt's height is fixed by an assumed volume for each oxide, which the added thickness mostly repeats.", "note": "This is one small glass. Its step scatters from glass to glass by 0.6 to 1.2 V, depending on the layer, so only the mean of many is a prediction. A state's shares are as the DFT code divides it among the atoms, and another division would give other shares.", "zero_of_the_shifts": "The blank only adds HfO₂ to HfO₂, which should shift nothing, yet its vacuum step lies 0.26 ± 0.05 V from that of the stack with no layer, for an unknown cause. So the zero of these shifts is unsure by about that much, and those from the blank were mostly more negative than the measured ones.", "threshold_shift_of_all_cells_V": {"mean": -0.872, "standard_error": 0.086, "cells": 127, "mean_from_the_stack_with_no_layer": -0.613}, "r2SCAN": {"vacuum_step_hafnia_less_silica_eV": 0.29, "slab_gap_eV": 4.04, "highest_filled_state_shares": {"Si": 0.0, "O": 0.95, "Hf": 0.05, "Li": 0.0, "Ca": 0.0}, "lowest_empty_state_shares": {"Si": 0.22, "O": 0.69, "Hf": 0.02, "Li": 0.07, "Ca": 0.0}, "threshold_shift_V": -1.895, "largest_force_left_eV_per_angstrom": 0.12, "dopants": {"Ca": {"effective_coordination_number": 5.68, "oxygen_bond_angstrom": 2.44, "share_of_its_oxygens_on_Si": 0.46, "share_of_its_oxygens_on_Hf": 0.77}, "Li": {"effective_coordination_number": 3.15, "oxygen_bond_angstrom": 1.989, "share_of_its_oxygens_on_Si": 0.61, "share_of_its_oxygens_on_Hf": 0.5}}, "Si_O_Si_bridges": 42, "oxygens_on_one_Si": 12, "O_O_bonds": 0}, "structure_from_the_learned_potentials": {"cell_angstrom": [10.5, 10.5, 28.0], "elements": "Si Si O O Si O O Si O Si Si Si O O O O Si Si O O O O Si O O O O O Si O Si O O O O O Si O Si O Si O O O O O O O O O Si O Si Si Si Si O Si O O O O O Si Si O O O O O O Si O Hf O Hf O O O O O O O O O Hf O Hf Hf O O O O O O Hf Hf O Hf Hf O O O O O O Hf Hf O Hf Hf Hf O O Hf O Hf O O Hf O Hf O O Hf Hf O Hf O O O O O O Hf O O O O Hf O Hf O O O Li O O Ca Ca O Li Li Li Li Li O", "tags": "0110000100011010001011010101101001010110101110000001011100011110110101012221211111212112122112121111211222211121222122222222121122211122112211111111111111111", "positions_angstrom": [[4.136, 7.156, 6.502], [8.275, 0.188, 12.519], [7.461, 2.97, 11.243], [8.192, 3.64, 8.82], [0.783, 10.255, 6.154], [3.46, 0.611, 9.186], [5.888, 6.121, 8.721], [4.442, 6.175, 11.847], [10.328, 5.417, 8.099], [1.398, 2.364, 6.648], [1.23, 7.497, 6.073], [6.445, 5.565, 14.281], [8.809, 9.431, 11.589], [1.045, 3.868, 6.224], [2.544, 3.384, 10.589], [9.166, 0.664, 9.019], [3.33, 0.616, 7.579], [4.938, 7.411, 9.118], [4.594, 5.772, 16.931], [4.761, 0.127, 7.04], [5.378, 2.248, 12.865], [5.316, 6.17, 13.182], [5.347, 4.935, 7.699], [2.896, 0.54, 11.887], [4.253, 4.158, 8.608], [7.719, 10.249, 14.023], [7.31, 9.97, 7.255], [1.406, 6.44, 10.016], [9.619, 8.097, 11.359], [4.71, 5.647, 6.383], [8.659, 3.498, 10.346], [0.608, 2.029, 8.029], [0.932, 1.259, 5.519], [0.993, 0.446, 10.155], [3.703, 7.352, 8.061], [4.752, 4.777, 11.095], [5.804, 9.42, 7.324], [5.148, 2.355, 10.297], [9.078, 5.415, 12.504], [8.168, 1.87, 6.874], [0.018, 1.452, 9.411], [9.794, 10.191, 6.75], [9.449, 1.235, 12.675], [6.87, 0.55, 11.66], [2.878, 6.64, 12.112], [0.265, 6.257, 5.63], [1.03, 7.616, 7.703], [5.348, 8.243, 6.255], [2.071, 10.156, 7.172], [5.714, 8.797, 8.827], [7.937, 3.423, 7.247], [10.115, 2.755, 10.364], [8.584, 0.428, 7.497], [2.561, 0.025, 10.446], [4.043, 3.572, 10.148], [1.958, 7.582, 11.097], [6.418, 3.913, 7.07], [10.377, 4.962, 6.537], [2.784, 7.264, 5.645], [4.902, 7.287, 10.732], [0.676, 8.169, 11.878], [8.709, 5.026, 10.897], [2.747, 3.546, 14.161], [0.256, 6.779, 8.868], [6.182, 2.013, 11.508], [8.951, 7.028, 12.358], [2.973, 2.084, 6.949], [9.654, 7.602, 9.757], [0.846, 8.879, 5.303], [7.798, 5.075, 13.464], [8.918, 4.305, 6.292], [0.172, 1.557, 15.917], [3.604, 0.301, 22.633], [10.224, 7.299, 21.169], [6.09, 2.05, 20.869], [5.849, 3.637, 17.218], [6.088, 5.548, 20.877], [4.892, 7.35, 19.018], [7.055, 5.209, 17.525], [3.882, 0.611, 14.59], [4.783, 3.876, 18.946], [2.078, 4.396, 18.06], [0.839, 9.047, 20.877], [5.792, 4.261, 15.015], [0.836, 5.55, 20.883], [7.342, 0.422, 15.839], [0.709, 2.156, 17.35], [2.311, 2.05, 22.261], [0.788, 7.09, 16.945], [8.853, 3.798, 22.638], [8.813, 2.054, 20.674], [9.122, 1.201, 16.346], [9.746, 0.231, 19.019], [3.566, 2.056, 20.677], [7.392, 2.55, 17.997], [10.224, 3.799, 21.166], [3.766, 9.097, 18.576], [10.116, 7.278, 18.984], [1.84, 3.852, 16.103], [2.82, 9.895, 15.752], [6.089, 9.048, 20.874], [6.002, 1.844, 15.911], [9.817, 3.879, 19.083], [3.565, 9.047, 20.681], [3.602, 3.799, 22.636], [8.811, 5.548, 20.681], [2.31, 5.548, 22.266], [8.908, 8.931, 18.393], [1.817, 8.247, 15.416], [6.095, 7.198, 17.174], [2.31, 9.048, 22.265], [4.442, 2.576, 14.611], [8.853, 0.302, 22.628], [8.851, 7.299, 22.64], [7.559, 9.047, 22.262], [7.612, 7.366, 18.532], [10.227, 0.299, 21.161], [6.411, 3.798, 22.687], [3.561, 5.548, 20.68], [7.561, 2.05, 22.258], [3.601, 7.298, 22.634], [4.977, 0.3, 21.163], [6.414, 0.301, 22.687], [1.161, 3.797, 22.693], [8.808, 5.622, 18.498], [7.559, 5.548, 22.264], [6.671, 6.8, 15.285], [9.213, 2.104, 18.482], [1.164, 0.3, 22.688], [1.161, 7.301, 22.697], [6.411, 7.3, 22.69], [3.709, 2.949, 16.536], [4.706, 0.229, 19.078], [9.984, 8.626, 16.746], [4.973, 3.799, 21.162], [8.813, 9.045, 20.679], [2.479, 10.336, 17.619], [2.364, 7.32, 18.199], [0.839, 2.051, 20.874], [4.974, 7.297, 21.163], [1.785, 5.743, 15.604], [3.49, 5.609, 18.593], [7.271, 9.467, 17.152], [9.953, 5.613, 16.92], [0.986, 0.348, 15.232], [6.758, 5.426, 10.391], [2.662, 8.843, 10.368], [0.043, 4.808, 12.686], [1.013, 2.188, 12.82], [2.962, 1.977, 18.531], [0.353, 2.861, 14.99], [1.588, 5.356, 13.696], [0.114, 9.188, 15.069], [1.125, 4.52, 10.789], [3.373, 6.887, 15.744], [4.416, 0.376, 12.819], [4.442, 8.666, 16.633]]}, "structure_after_r2SCAN": {"cell_angstrom": [10.5, 10.5, 28.0], "elements": "Si Si O O Si O O Si O Si Si Si O O O O Si Si O O O O Si O O O O O Si O Si O O O O O Si O Si O Si O O O O O O O O O Si O Si Si Si Si O Si O O O O O Si Si O O O O O O Si O Hf O Hf O O O O O O O O O Hf O Hf Hf O O O O O O Hf Hf O Hf Hf O O O O O O Hf Hf O Hf Hf Hf O O Hf O Hf O O Hf O Hf O O Hf Hf O Hf O O O O O O Hf O O O O Hf O Hf O O O Li O O Ca Ca O Li Li Li Li Li O", "tags": "0110000100011010001011010101101001010110101110000001011100011110110101012221211111212112122112121111211222211121222122222222121122211122112211111111111111111", "positions_angstrom": [[4.136, 7.156, 6.502], [8.316, 0.207, 12.405], [7.488, 3.047, 11.228], [8.192, 3.64, 8.82], [0.783, 10.255, 6.154], [3.46, 0.611, 9.186], [5.888, 6.121, 8.721], [4.46, 6.17, 11.827], [10.328, 5.417, 8.099], [1.398, 2.364, 6.648], [1.23, 7.497, 6.073], [6.539, 5.546, 14.181], [8.81, 9.424, 11.504], [1.045, 3.868, 6.224], [2.573, 3.321, 10.583], [9.166, 0.664, 9.019], [3.33, 0.616, 7.579], [4.938, 7.411, 9.118], [4.746, 5.737, 16.782], [4.761, 0.127, 7.04], [5.414, 2.212, 12.745], [5.397, 6.175, 13.108], [5.347, 4.935, 7.699], [2.915, 0.494, 11.864], [4.253, 4.158, 8.608], [7.721, 10.299, 13.888], [7.31, 9.97, 7.255], [1.416, 6.435, 10.001], [9.64, 8.107, 11.325], [4.71, 5.647, 6.383], [8.708, 3.527, 10.33], [0.608, 2.029, 8.029], [0.932, 1.259, 5.519], [1.004, 0.419, 10.122], [3.703, 7.352, 8.061], [4.744, 4.772, 11.072], [5.804, 9.42, 7.324], [5.214, 2.374, 10.197], [9.168, 5.435, 12.449], [8.168, 1.87, 6.874], [0.022, 1.448, 9.415], [9.794, 10.191, 6.75], [9.521, 1.219, 12.518], [6.953, 0.581, 11.49], [2.899, 6.638, 12.09], [0.265, 6.257, 5.63], [1.03, 7.616, 7.703], [5.348, 8.243, 6.255], [2.071, 10.156, 7.172], [5.714, 8.797, 8.827], [7.937, 3.423, 7.247], [10.15, 2.773, 10.329], [8.584, 0.428, 7.497], [2.564, -0.006, 10.423], [4.061, 3.552, 10.133], [1.97, 7.573, 11.079], [6.418, 3.913, 7.07], [10.377, 4.962, 6.537], [2.784, 7.264, 5.645], [4.907, 7.29, 10.721], [0.697, 8.202, 11.833], [8.796, 5.061, 10.839], [2.818, 3.49, 14.018], [0.256, 6.779, 8.868], [6.244, 2.028, 11.408], [8.992, 7.044, 12.332], [2.973, 2.084, 6.949], [9.661, 7.615, 9.725], [0.846, 8.879, 5.303], [7.875, 5.039, 13.357], [8.918, 4.305, 6.292], [0.272, 1.525, 15.761], [3.752, 0.266, 22.458], [10.372, 7.264, 20.995], [6.238, 2.014, 20.695], [5.983, 3.622, 17.071], [6.236, 5.513, 20.702], [5.034, 7.322, 18.846], [7.211, 5.173, 17.354], [3.988, 0.587, 14.466], [4.92, 3.846, 18.785], [2.193, 4.361, 17.94], [0.987, 9.012, 20.702], [5.878, 4.238, 14.878], [0.984, 5.514, 20.708], [7.42, 0.423, 15.735], [0.837, 2.102, 17.188], [2.459, 2.015, 22.087], [0.913, 7.069, 16.785], [9.0, 3.763, 22.463], [8.961, 2.019, 20.499], [9.23, 1.156, 16.172], [9.886, 0.189, 18.845], [3.714, 2.021, 20.503], [7.525, 2.494, 17.823], [10.372, 3.764, 20.992], [3.892, 9.064, 18.411], [10.266, 7.245, 18.796], [1.932, 3.824, 15.991], [2.94, 9.836, 15.6], [6.237, 9.013, 20.699], [6.091, 1.841, 15.78], [9.949, 3.838, 18.899], [3.712, 9.012, 20.506], [3.75, 3.763, 22.461], [8.958, 5.513, 20.506], [2.458, 5.512, 22.091], [9.041, 8.9, 18.225], [1.924, 8.214, 15.221], [6.237, 7.175, 17.041], [2.458, 9.012, 22.09], [4.517, 2.546, 14.504], [9.0, 0.266, 22.453], [8.999, 7.264, 22.465], [7.707, 9.012, 22.087], [7.766, 7.321, 18.371], [10.375, 0.264, 20.986], [6.559, 3.762, 22.512], [3.709, 5.513, 20.505], [7.709, 2.015, 22.083], [3.749, 7.263, 22.46], [5.125, 0.264, 20.988], [6.562, 0.266, 22.513], [1.309, 3.762, 22.519], [8.961, 5.582, 18.322], [7.707, 5.512, 22.09], [6.823, 6.786, 15.15], [9.338, 2.062, 18.336], [1.312, 0.265, 22.513], [1.309, 7.266, 22.522], [6.559, 7.264, 22.515], [3.803, 2.948, 16.404], [4.842, 0.193, 18.89], [10.105, 8.603, 16.568], [5.121, 3.763, 20.987], [8.961, 9.01, 20.504], [2.587, 10.277, 17.456], [2.506, 7.282, 18.021], [0.987, 2.015, 20.699], [5.122, 7.262, 20.989], [1.953, 5.704, 15.478], [3.622, 5.573, 18.431], [7.392, 9.443, 17.012], [10.091, 5.585, 16.731], [1.105, 0.345, 15.034], [6.78, 5.406, 10.438], [2.68, 8.819, 10.325], [0.145, 4.864, 12.603], [1.177, 2.021, 12.798], [3.106, 1.922, 18.38], [0.426, 2.845, 14.851], [1.73, 5.268, 13.609], [0.242, 9.165, 14.909], [1.165, 4.478, 10.843], [3.512, 6.854, 15.621], [4.503, 0.355, 12.721], [4.561, 8.632, 16.454]]}, "run_times": ["melt and quench of 2 cells with the learned potential PET-MAD, 64 runs (157 atoms): 1,968 to 5,883 s each on 4 vCPUs (AMD EPYC, Intel Xeon).", "r²SCAN relaxation, 127 runs (157 atoms): 94 to 970 s each on 16 vCPUs (AMD EPYC, Intel Xeon).", "HSE06 single point, 4 runs (157 atoms): 369 to 795 s each on 16 vCPUs (AMD EPYC, Intel Xeon)."]}